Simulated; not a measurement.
{"formula": "Y4SbS2", "space_group": "Cmcm", "property": "electric field gradients and quadrupole couplings", "method": {"name": "r²SCAN", "program": "dft", "known_error": "In our tests on 74 crystals, 83 quadrupole couplings of various elements lay typically 10% from the measured ones, and within 25% four times in five, though small ones can be far off."}, "notes": ["The gradients are for atoms at rest. Vzz is the tensor's principal value of largest size. A coupling is the size of eQVzz/h, for the isotope's tabulated quadrupole moment Q (Stone, IAEA, INDC(NDS)-0833, 2021). A site's number counts its element's sites in the structure's order.", "Spin–orbit coupling is left out, which can move the gradients at and beside Sb. In our tests it moved some heavy elements' by next to nothing, and Bi's in Bi₂Se₃ by over half."], "caution": "Some of these results are doubtful; see the notes after them.", "structure": {"cell": {"a": 4.055, "b": 12.889, "c": 13.283}, "sites": [["Y", "4a", 0, 0, 0], ["Y", "4c", 0, 0.4339, 0.25], ["Y", "8f", 0, 0.2653, 0.6152], ["Sb", "4c", 0, 0.1103, 0.25], ["S", "8f", 0, 0.3675, 0.0596]], "relaxed_in": "r²SCAN", "starting_structure": "a calculated one from the Alexandria database"}, "values": {"sites": {"Y1": {"Vzz_1e21_V_per_m2": 6.23, "asymmetry": 0.17}, "Y2": {"Vzz_1e21_V_per_m2": 3.46, "asymmetry": 0.45}, "Y3": {"Vzz_1e21_V_per_m2": -4.48, "asymmetry": 0.06}, "Sb": {"Vzz_1e21_V_per_m2": -14.1, "asymmetry": 0.78, "Vzz_axis": "along a", "isotope": "121Sb", "quadrupole_coupling_size_MHz": 185, "highest_NQR_line_MHz": 50.8}, "S": {"Vzz_1e21_V_per_m2": -1.6, "asymmetry": 0.86, "isotope": "33S", "quadrupole_coupling_size_MHz": 2.69, "highest_NQR_line_MHz": 1.5}}}, "ground_state": {"method": "r²SCAN", "program": "dft", "energy_above_hull_meV_per_atom": 10, "magnetic_order": "none"}, "notes_on_the_results": {"notes": ["By Löwdin's projections, Sb's p orbital along the axis of Vzz holds 1.34 electrons, and the two across it 1.29 each on average. These counts move charge from anions to cations, so they compare only between sites with like neighbours, and to about 0.03 electron. In our tests an imbalance of under 0.2 electron followed the gradient poorly.", "At Y1, Y2, Y3 and S, a coarser mesh of k-points may change the gradient by up to a quarter, or by 0.04 × 10²¹ V/m² where it is small.", "Where the asymmetry is near 1, Vzz's sign and axis say little."]}, "run_times": {"this_property": ["r²SCAN single point with electric field gradients, 2 runs (14 atoms): 11 s (288 k-points) and 19 s (576 k-points) on 16 vCPUs (AMD EPYC).", "r²SCAN single point (14 atoms, 288 k-points): 17 s on 16 vCPUs (AMD EPYC).", "Together these used 13 vCPU-minutes."]}}